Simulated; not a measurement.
{"formula": "Mg3In4Sn", "space_group": "C2/m", "property": "orbital make-up of the electronic states", "method": {"name": "r²SCAN, with Löwdin's projections of the states", "program": "our DFT code", "known_error": "In our tests on 61 crystals, our DFT code and VASP agreed within 0.05 eV on a centre and 1 point on a share nine times in ten, but another choice of orbitals often changes a share by 10 to 60% of itself, and typically moves a centre by 0.1 eV, or by 0.3 for an early metal's d and 0.7 for a metal's p."}, "notes": ["Our DFT code projects the states on free atoms' orbitals, made orthogonal by Löwdin's method, and our own script averages over energy, so counts and shares are approximate.", "A shell's centre is the mean energy of the middle 80% of its filled states, over all its element's atoms, and its marks are the means around their 10% and 90% points. Its count includes its share of the bonds, so a formally empty shell has one too.", "Energies are from the Fermi level, and states are counted down to −17 eV. A shell may have gaps between its marks, so its centre is a mean and needn't be a level. Weight in a distant band can pull a mark far out, and the centre too.", "Densities of states are of both spins, and are converged to about 5%, except beside narrow peaks and in dips. Those at the Fermi level are averaged over about 0.1 eV, so beside a steep edge they take in its tail.", "The rest of the states lies in shells that aren't named, such as most elements' outer s, or in no orbital, as between the atoms. Most metals' empty p shells aren't projected on, so their neighbours' counts and shares take in part of that weight.", "These states are calculated without spin–orbit coupling, which would split In 5p and Sn 5p."], "values": {"filled_shells": {"In 5s": {"electrons_per_atom": 1.4, "centre_eV": -5.02, "lower_mark_eV": -8.6, "upper_mark_eV": -1.1}, "In 5p": {"electrons_per_atom": 2.3, "centre_eV": -3.37, "lower_mark_eV": -7.6, "upper_mark_eV": -0.6}, "Sn 5s": {"electrons_per_atom": 1.7, "centre_eV": -7.11, "lower_mark_eV": -9.5, "upper_mark_eV": -2.1}, "Sn 5p": {"electrons_per_atom": 3.3, "centre_eV": -2.97, "lower_mark_eV": -6.4, "upper_mark_eV": -0.7}}, "states_at_the_fermi_level_per_eV_per_atom": 0.39, "mean_states_per_eV_per_atom_in_ranges_from_the_fermi_level": {"−1.5 to 0 eV": 0.39, "−0.3 to 0 eV": 0.4, "0 to 0.3 eV": 0.39, "0 to 1.5 eV": 0.42}, "shares_at_the_fermi_level_percent": {"In 5p": 47, "In 5s": 16, "Sn 5p": 14, "Sn 5s": 2, "the rest": 20}, "states_at_the_fermi_level_per_eV_per_atom_of_its_element": {"In 5s": 0.13, "In 5p": 0.37, "Sn 5s": 0.07, "Sn 5p": 0.45}}, "structure": {"cell": {"a": 21.103, "b": 3.324, "c": 5.431, "beta": 92.8}, "sites": [["Mg", "2a", 0, 0, 0], ["Mg", "4i", 0.1245, 0, 0.3965], ["In", "4i", 0.251, 0, 0.7458], ["In", "4i", 0.3764, 0, 0.0999], ["Sn", "2d", 0, 0.5, 0.5]], "relaxed_in": "r²SCAN", "starting_structure": "a calculated one from the Alexandria database"}, "ground_state": {"method": "r²SCAN", "program": "our DFT code", "energy_above_hull_meV_per_atom": 63, "magnetic_order": "none"}, "notes_on_the_results": {"notes": ["Within 1.5 eV of the Fermi level the density of states, per eV and atom and averaged over about 0.1 eV, is highest (0.46) at +1.30 eV. Within 1.5 eV of the Fermi level it is lowest (0.34) at −0.70 eV."]}, "run_times": {"this_property": ["Our DFT code, r²SCAN single point with density of states (8 atoms, 847 k-points, 4,800-point k-mesh for the density of states): 70 s on 16 vCPUs (AMD EPYC)."]}}